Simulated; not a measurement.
{"material": "amorphous Ge₁₃Sb₉Te₇₈", "nominal_atomic_percent": {"Ge": 13.0, "Sb": 9.0, "Te": 78.0}, "how_its_cells_were_made": "A learned potential (a NEP) cooled 6 melts of about 100 atoms (starting temperature 1200 K) at 0.7 K/ps, under 0.3 GPa, and another, PET-MAD, annealed them. VASP, in r²SCAN+rVV10 without spin, then relaxed each glass's atoms and volume at 0 K. The melts were cooled under a load, which was chosen to bring six trial glasses near their measured densities. So fast a quench leaves more disorder than a real glass has, and the composition may really crystallise or unmix.", "cell": "Number 2 of 6. One cell's values scatter about the glass's.", "atoms_in_the_cell": {"Ge": 13, "Sb": 10, "Te": 79}, "structure": {"method": "A learned potential's quench, last relaxed in r²SCAN+rVV10 by our DFT code.", "cubic_cell_side_angstrom": 15.304, "positions_angstrom": {"Ge": [[15.28, 3.13, 6.85], [0.04, 9.66, 11.41], [2.51, 11.96, 8.09], [6.62, 2.35, 15.04], [6.38, 14.3, 13.26], [5.07, 4.46, 5.63], [7.78, 6.68, 7.87], [1.39, 6.52, 5.15], [12.09, 5.92, 14.96], [14.8, 3.53, 0.96], [11.95, 9.91, 0.7], [8.36, 9.11, 5.31], [11.18, 8.64, 8.11]], "Sb": [[13.91, 14.32, 7.69], [9.05, 11.2, 13.65], [11.4, 5.28, 10.11], [4.68, 0.39, 8.34], [4.35, 8.44, 7.02], [12.0, 10.97, 4.14], [7.16, 0.85, 5.06], [10.32, 2.47, 14.58], [3.34, 14.36, 4.04], [2.56, 9.02, 14.49]], "Te": [[9.73, 2.9, 9.85], [2.17, 5.57, 14.45], [0.36, 6.93, 11.55], [2.32, 9.21, 2.4], [9.93, 10.07, 2.31], [6.55, 7.22, 5.11], [2.31, 3.13, 10.23], [0.73, 3.03, 14.02], [14.12, 0.51, 13.82], [12.7, 0.8, 9.51], [10.25, 13.84, 1.74], [1.23, 0.52, 10.42], [8.61, 5.87, 10.49], [8.88, 8.58, 11.29], [14.13, 3.67, 9.31], [1.12, 0.42, 7.61], [9.84, 15.03, 4.47], [14.71, 6.49, 8.98], [11.19, 8.23, 14.17], [13.27, 1.71, 5.6], [12.4, 4.45, 12.8], [15.14, 9.83, 14.11], [2.08, 13.17, 12.86], [15.29, 12.86, 9.82], [6.47, 6.21, 13.5], [1.66, 12.6, 2.38], [13.95, 9.6, 2.31], [8.43, 15.27, 11.9], [7.3, 12.78, 15.15], [11.27, 0.17, 13.09], [14.24, 6.08, 1.15], [5.13, 11.34, 8.0], [6.94, 4.02, 7.59], [3.45, 11.78, 14.79], [11.56, 8.56, 10.72], [8.91, 12.55, 11.2], [11.14, 6.34, 6.93], [1.67, 9.28, 8.25], [13.03, 12.45, 11.4], [5.99, 8.73, 14.47], [0.17, 0.49, 4.27], [3.52, 11.75, 5.62], [12.82, 1.78, 1.22], [11.57, 3.57, 3.12], [0.04, 12.83, 4.68], [7.35, 15.13, 7.7], [2.8, 8.91, 11.4], [5.52, 7.35, 9.34], [2.98, 5.7, 7.09], [11.56, 12.23, 8.9], [14.8, 12.93, 14.09], [0.29, 8.77, 5.83], [8.43, 1.24, 1.17], [4.71, 0.68, 14.32], [14.53, 5.17, 4.76], [5.94, 14.04, 3.06], [8.81, 9.77, 7.81], [10.57, 7.9, 4.44], [4.05, 5.26, 12.45], [5.01, 10.32, 2.51], [4.06, 1.84, 5.98], [6.3, 8.0, 1.99], [13.04, 10.38, 7.47], [9.57, 12.57, 5.87], [8.78, 3.47, 5.55], [2.69, 6.53, 2.81], [7.95, 2.99, 12.88], [7.37, 11.48, 4.4], [11.54, 12.27, 14.76], [5.66, 4.51, 0.86], [4.91, 13.27, 11.32], [5.41, 10.52, 11.02], [1.05, 3.26, 3.17], [5.02, 2.46, 10.26], [5.0, 2.74, 2.87], [12.74, 13.47, 2.99], [10.84, 1.81, 7.54], [10.14, 5.14, 1.25], [2.86, 1.33, 1.8]]}}, "density": {"method": "The volume that VASP's r²SCAN+rVV10 gave after the learned potential's quench.", "known_error": "It was about 4% under the measured density in 32 chalcogenide glasses and films.", "g_per_cm3": 5.67}, "thermal_conductivity": {"method": "Calculated by the harmonic theory of Allen and Feldman, in r²SCAN+rVV10 without spin, by our plane-wave PAW DFT code. That relaxed the cell's atoms again at its volume, to 0.003 eV/Å, and found its force constants by perturbation theory, at 300 eV and Γ. They were interpolated to 4×4×4 wavevectors. The long-ranged forces of the Born charges are left out in this cell, and the levels there are smeared by 0.05 eV. A mode's diffusivity sums its couplings to the others by the heat flux, and we gave that sum's delta function a Gaussian's standard deviation of 0.26 meV, which is four spacings of the lower half of the modes. The modes have Bose–Einstein statistics, and the structure is frozen at every temperature. Anharmonicity, the long free paths of sound waves, any electrons' heat and a film's interfaces are left out.", "known_error": "It usually reads low, and it failed its check on changes. For about 35 chalcogenide glasses and films at room temperature, it gave a median of about 0.75 of the measured value, and 0.6 to 1.15 for eight in ten. Most bulk selenides read about 0.7, as did Ge₂Sb₂Te₅, the best-measured film, while one laboratory's films and two Te-rich glasses mostly read high. It followed the changes among bulk Ge–Ga–Se glasses, but among like tellurides it did worse than assuming none. Other temperatures are unchecked, and many such glasses soften or crystallise below 600 K.", "cautions": ["Some of these results are doubtful; see the notes after them."], "at_300_k_w_per_m_k": 0.149, "along_x_y_and_z_at_300_k_w_per_m_k": [0.136, 0.159, 0.151], "by_temperature_w_per_m_k": {"100 K": 0.141, "150 K": 0.146, "200 K": 0.147, "250 K": 0.148, "300 K": 0.149, "400 K": 0.149, "500 K": 0.149, "600 K": 0.149}, "notes_on_the_results": {"cautions": ["In this cell, some interpolated modes away from Γ are imaginary, and are left out.", "Its response to a field was very uneven, or off by over 10% by the program's estimate, so it was run again without the field."]}}, "run_times": ["r²SCAN+rVV10 relaxation, perturbation theory with a field and Allen–Feldman sums in our DFT code (102 atoms): 3,872 s on 16 vCPUs (AMD EPYC).", "r²SCAN+rVV10 relaxation, perturbation theory and Allen–Feldman sums in our DFT code (102 atoms): 3,681 s on 16 vCPUs (AMD EPYC)."]}